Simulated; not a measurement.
{"formula": "Co5Ni", "space_group": "P-62m", "property": "optical response and colour of a metal", "method": {"name": "r²SCAN", "program": "dft", "known_error": "In our tests on 21 metals, its reflectance near 633 nm missed the measured one by 4 percentage points in the median, but by 19 to 28 in copper, TiN and AuAl₂, and in an earlier test by 38 in VN."}, "notes": ["The spectrum is that of independent particles, without local fields or spin–orbit coupling. The free electrons' damping isn't calculated, but taken as 0.1 eV. The transitions between bands are smeared by 0.1 eV, and their lifetimes, which would smooth peaks and dips, are left out.", "A reflectance is a flat surface's at normal incidence, and the colour is that of its mirror reflection in daylight. They and ε are means over polarisations. The film is free-standing and has that mean ε, and the sunlight is AM1.5G. The sphere is far smaller than the wavelength, and a value for a range is a mean over photon energy.", "These are the figures of the magnetic order that is given, and can change much with that order. The plasma energy and colour can be far off if the moments are false.", "The lowest plasmon is taken as the first energy at which ε₁ rises through zero with an ε₂ under 2, or under 5 if that zero is sharp.", "The remaining notes are on the crystal's structure and ground state.", "r²SCAN puts the magnetic metals Cr, Fe and Co too low in energy beside many of their compounds, so one that has been made can seem unstable, most of all where that element is among its competing phases.", "r²SCAN can give a metal moments that are too large, or that the real one lacks, and can choose the wrong order."], "values": {"unscreened_plasma_energy_of_free_electrons_eV": 6.67, "least_unscreened_plasma_energy_over_polarisations_eV": 6.61, "polarisation_of_plasmon_and_onset": "none, as they are those of the mean ε", "lowest_plasmon_eV": null, "interband_onset_eV": null, "reflectance_percent": {"450 nm": 70, "550 nm": 70, "633 nm": 67, "650 nm": 67}, "permittivity_at_633_nm": {"ε1": -8.2, "ε2": 37}, "interband_ε2": {"0.5 eV": 41, "0.75 eV": 26, "1 eV": 25, "1.25 eV": 34, "1.5 eV": 42, "2 eV": 36, "3 eV": 14, "5 eV": 4.2}, "plasmonic_quality_−ε1/ε2_at_633_nm": 0.22, "colour_CIELAB": {"L*": 87, "a*": -2, "b*": 0, "C*": 2}, "sunlight_absorbed_by_an_opaque_piece_percent": 31, "daylight_through_a_10_nm_film_percent": 11, "width_of_hyperbolic_range_eV": 0.0, "absorption_of_a_small_sphere_in_water_um2_per_um3": {"400 to 700 nm": 9.7, "700 to 1350 nm": 3.7}, "mean_interband_ε2_from_800_to_2500_nm": 32}, "structure": {"cell": {"a": 4.286, "c": 3.997}, "sites": [["Co", "2c", "1/3", "2/3", 0], ["Co", "3g", 0.3331, 0, 0.5], ["Ni", "1a", 0, 0, 0]], "relaxed_in": "r²SCAN", "starting_structure": "a calculated one from the Alexandria database"}, "ground_state": {"method": "r²SCAN", "program": "dft", "energy_above_hull_meV_per_atom": 23, "magnetic_order": "ferromagnetic"}, "notes_on_the_results": {"notes": ["The free electrons' plasma energy is 6.67 eV (6.7 across c and 6.6 along c). The mean ε₁ first rises through zero at 1.24 eV, but with an ε₂ of 36 that is too damped to count as a plasmon. The mean ε has no plasmon up to 24 eV.", "Up to 8 eV, the mean ε₂ of the transitions between bands has local peaks of 42 at 1.5 eV and 6.6 at 7.0 eV. It is already over 1 at 0.3 eV, the lowest energy that is looked at, so no onset is given.", "The absorption of a small sphere of it in water has no strong, clear peak between 0.5 and 5 eV, but rises to 119 μm² per μm³ by 5 eV. The sphere's plasmon needs ε₁ near −3.5 and a small ε₂.", "From 1.19 eV to 1.30 eV, ε₁ is negative for one polarisation and positive for another, and that is the widest of several such stretches. But to count as hyperbolic it has to be larger in size than ε₂ in both, and no such range is 0.05 eV wide. Within that stretch it comes nearest at 1.26 eV, where ε is 2.0 + 38i across c and −2.1 + 33i along c."]}, "run_times": {"this_property": ["r²SCAN single point with independent-particle optics (6 atoms, 1,872 k-points, 52 empty bands, spin-polarised): 42 min on 4 vCPUs (AMD EPYC)."]}}